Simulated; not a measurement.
{"formula": "Na3Fe2S4", "space_group": "Pnma", "property": "effective masses", "method": {"name": "r²SCAN without spin–orbit coupling or phonons, as the bare bands' conductivity masses, averaged over each edge's carriers at 300 K", "program": "The DFT code and BoltzTraP2 26.3.1"}, "notes": ["A carrier's mass is the harmonic mean over directions.", "The distance to the next band is the least at one k-point, among the states within 0.1 eV of the edge.", "The moments are held in their order, which a real crystal may have lost at 300 K. Another order, even of nearly the same energy, can halve or double a heavy mass.", "Coordinates of k are in the reciprocal axes of the conventional cell.", "The remaining notes are on the crystal's structure and ground state.", "A real form can lie above another if it is made at high pressure or temperature. DFT can also misrank two forms, as r²SCAN puts rutile above anatase, and hcp Co above bcc.", "r²SCAN can choose the wrong magnetic order, or give one to a crystal that really has none."], "caution": "Some of these results are doubtful; see the notes after them.", "values": {"electron_mass_mₑ": 9.6, "electron_masses_by_direction_mₑ": {"along a": 7.1, "along c": 7.5, "along b": 27}, "electron_density_of_states_mass_mₑ": 6.5, "effective_density_of_conduction_states_at_300_K_per_cm3": 4.1e+20, "conduction_bottom_at": "Γ", "distance_to_the_next_conduction_band_of_its_spin_eV": 0.0, "hole_mass_mₑ": 8.7, "hole_masses_by_direction_mₑ": {"along b": 3.9, "along a": 18, "along c": 36}, "hole_density_of_states_mass_mₑ": 10, "effective_density_of_valence_states_at_300_K_per_cm3": 8.2e+20, "valence_top_at": "zone-boundary point k = (0.5, 0.5, 0.5)", "distance_to_the_next_valence_band_of_its_spin_eV": 0.0}, "structure": {"cell": {"a": 6.623, "b": 10.546, "c": 10.68}, "sites": [["Na", "4c", 0.0793, 0.25, 0.2343], ["Na", "8d", 0.0334, 0.086, 0.853], ["Fe", "8d", 0.0442, 0.1202, 0.5306], ["S", "4c", 0.2985, 0.25, 0.463], ["S", "4c", 0.3677, 0.25, 0.8398], ["S", "8d", 0.1671, 0.555, 0.6306]], "relaxed_in": "r²SCAN", "starting_structure": "a measured one from the Crystallography Open Database"}, "ground_state": {"method": "r²SCAN", "program": "dft", "energy_above_hull_meV_per_atom": 8, "magnetic_order": "antiferromagnetic"}, "notes_on_the_results": {"notes": ["Two bands of one spin meet at the valence top, to within 5 meV.", "The gap of these bands, 1.31 eV, is well under HSE06's, 2.63, but HSE06 can overstate the gaps of such compounds, so either may be the nearer.", "The remaining notes are on the crystal's structure and ground state.", "The crystal lies 8 meV per atom above another structure of this formula, one from our own calculations in space group C2/c.", "Without a U, the gap in r²SCAN of a compound with moments on an open d shell can be several times too narrow."], "on_the_method": {"known_error": "We have no test on magnets or on bands as narrow as its electrons' and holes', whose masses depend strongly on the functional, and whose real carriers often hop as small polarons."}}, "run_times": {"this_property": ["r²SCAN single point with band energies, 8 runs (36 atoms, 54 k-points, spin-polarised): from 28 s (bands at 1 k-point) to 2.5 min (bands at 160 k-points) on 16 vCPUs (AMD EPYC), summing to 15 min.", "BoltzTraP2, band interpolation and Boltzmann transport (36 atoms, 30 bands, 398 irreducible k-points): 6 s on 4 vCPUs (AMD EPYC).", "Together these used 4.1 vCPU-hours."]}}